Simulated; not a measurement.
{"formula": "BaSr2O3", "space_group": "Immm", "property": "point defect", "of": {"defect": "interstitial H"}, "method": {"name": "HSE06 supercell at one k-point, with the atoms held where r²SCAN left them after a search in PBEsol, and corrected for its size", "program": "VASP 6.6.1, with our DFT code for the band gap and the permittivities, and pydefect 0.10.1 for the correction", "known_error": "Hydrogen's levels were 0.09 eV from measured ones on average in eight semiconductors, though in wide gaps it came out deep where a shallow state is also seen."}, "notes": ["Charges from +1 to −1 were calculated, in a supercell of 54 atoms whose images lie 11.2 Å apart. There, at one mean-value k-point, away from Γ, VASP relaxed twelve defect structures with PBEsol, and then, with r²SCAN, the best at each charge that the defect held. A relaxation stops, often at its first step in the second functional, once it is predicted to gain under 4 meV more in the first or 8 meV in the second, and that gain is counted. One that runs out of steps may have up to 50 meV left. The size correction (after Kumagai and Oba) uses a static permittivity of 24 to 33 by axis.", "Only its likeliest places were calculated, so a lower one may have been missed. Only the nearest neighbours are listed, so longer bonds may be left out.", "The remaining notes are on the crystal's structure and ground state.", "The gap in r²SCAN is typically 20 to 30% too narrow, by our tests."], "caution": "Some of these results are doubtful; see the notes after them.", "structure": {"cell": {"a": 3.726, "b": 5.301, "c": 11.267}, "sites": [["Ba", "2a", 0, 0, 0], ["Sr", "4i", 0, 0, 0.3316], ["O", "2d", 0.5, 0, 0.5], ["O", "4j", 0.5, 0, 0.1783]], "relaxed_in": "r²SCAN", "starting_structure": "a calculated one from the Alexandria database"}, "values": {"host_band_gap_eV": 3.92, "stable_charges": [1, -1], "transition_levels": [{"charges": "+1/-1", "above_valence_band_eV": 2.89, "below_conduction_band_eV": 1.04}]}, "ground_state": {"method": "r²SCAN", "program": "our DFT code", "energy_above_hull_meV_per_atom": 25, "magnetic_order": "none"}, "notes_on_the_results": {"notes": ["VASP then ran HSE06 on four of the defect's structures and on the perfect cell, with the atoms held. Those are the states that were stable in r²SCAN or might become so, and the hybrid hasn't tested any other charge. The valence-band top is the perfect cell's highest level, moved by r²SCAN's step from its k-point to the true top, and the gap of 3.9 eV is HSE06's by our DFT code.", "As the Fermi level rises through the gap, the defect's charge goes from +1 to −1. (+1/−1) lies 2.89 eV above the valence-band top and 1.04 eV below the conduction-band bottom. It takes more than one electron at once (negative U), and there the charge 0 lies 1.03 eV higher by a hydrogen-like estimate.", "Counting from the valence-band top, the study from r²SCAN's energies, in the same gap, has (+1/−1) at 2.80 eV.", "At a charge of +1, it has 1 O at 0.95 Å. At a charge of −1, it has 2 Sr at 2.23 Å, 2 Ba at 2.32 Å and 4 O at 2.52 to 2.65 Å.", "HSE06 often makes so wide a gap too narrow, by a few tenths of an eV or, in the widest, by over 2 eV, so levels may lie further from one edge or both than is given, and one just inside the true gap may be missed.", "Another form of this crystal is 4 meV per atom lower, so this one may be unstable to a distortion that this supercell can't hold."]}, "run_times": {"this_property": ["Our DFT code, r²SCAN single point (6 atoms, 72 k-points): 7 s on 4 vCPUs (AMD EPYC).", "Our DFT code, HSE06 single point with band energies (6 atoms, 72 k-points, bands at 1 k-point): 9 s on 16 vCPUs (AMD EPYC).", "Our DFT code, r²SCAN single point with band energies (6 atoms, 243 k-points, bands at 4 k-points): 8 s on 4 vCPUs (AMD EPYC).", "Our DFT code, r²SCAN DFPT Γ-point phonons, permittivity and Born charges with their ground state (6 atoms, 135 k-points, further k-points of its own for the field's response): 19 s on 16 vCPUs (AMD EPYC).", "pydefect, finite-size charge corrections, 20 runs: 1 to 4 s each on 4 vCPUs, summing to 54 s.", "Its runs, timed or not, include those on the perfect crystal, and the semilocal search for the defect's structures."]}}